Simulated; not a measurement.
{"formula": "BiI3", "space_group": "R-3", "property": "the gap in a hybrid made for molecules, with unscreened exchange at long range", "method": {"name": "a long-range corrected hybrid, starting from the crystal as relaxed in r²SCAN+rVV10", "program": "dft", "settings": {"hybrid": "CAM-B3LYP"}, "run_in": "CAM-B3LYP", "as_run": ["The DFT code calculated the crystal as relaxed in r²SCAN+rVV10, with no atom moved, in CAM-B3LYP, which has 19% exact exchange at short range and 65% at long range, with parameters fitted to molecules."], "in_general": "CAM-B3LYP (Yanai et al., 2004) and LC-ωPBE (Vydrov and Scuseria, 2006) lack a crystal's screening. Spin–orbit coupling and zero-point motion are left out. Allowing for those, in our tests CAM-B3LYP's gaps were 1 to 3 eV too wide in semiconductors and main-group oxides, and LC-ωPBE's 4 to 5, reaching 5 and 7 with partly filled d shells. CAM-B3LYP was within about 1 eV in alkali halides and alkaline-earth fluorides. The DFT code gives the levels and the moments. Our own scripts find the band edges, taking levels between the k-mesh's points from a like hybrid of shorter range.", "caveats": ["Spin–orbit coupling, which is left out, may narrow this gap. In our tests on 266 insulators with bismuth, pooled over methods from PBE and r²SCAN to hybrids and G₀W₀, it took 0.45 eV off the gap in the median, and up to 1.7."]}, "notes": ["The DFT code calculated the crystal as relaxed in r²SCAN+rVV10, with no atom moved, in CAM-B3LYP, which has 19% exact exchange at short range and 65% at long range, with parameters fitted to molecules."], "structure": {"cell": {"a": 7.55, "c": 20.871}, "sites": [["Bi", "6c", 0, 0, 0.1666], ["I", "18f", 0.0033, 0.3353, 0.9198]], "relaxed_in": "r²SCAN+rVV10", "starting_structure": "a measured one from the Crystallography Open Database"}, "values": {"band_gap_by_CAM-B3LYP_in_eV": 5.5}, "notes_on_the_results": {"notes": ["Band gap (CAM-B3LYP): 5.50 eV, direct, at a point near k = (0, 0, 1). The valence bands are as high at a point near k = (0.09, 0.11, 0.76), to within 0.01 eV. The conduction bands are as low at the zone-boundary point k = (0, 0, 1.5), to within 0.01 eV. Spin–orbit coupling, which is left out, may narrow this gap. In our tests on 266 insulators with bismuth, pooled over methods from PBE and r²SCAN to hybrids and G₀W₀, it took 0.45 eV off the gap in the median, and up to 1.7. r²SCAN+rVV10's own gap is 2.72 eV, from a point near k = (0.09, 0.11, 0.76) to a point near k = (0, 0, 1), and its least direct gap is 2.74 eV. Here k is in the reciprocal axes of the conventional cell."]}, "run_times": {"this_calculation": ["CAM-B3LYP single point (8 atoms, 3×3×3 k-mesh): 2.2 min on 16 vCPUs (Intel Xeon).", "The DFT code, double-range-separated hybrid single point with band energies (8 atoms, 3×3×3 k-mesh, bands at 6 k-points): 81 s on 16 vCPUs (AMD EPYC).", "Together these used 57 vCPU-minutes."]}}